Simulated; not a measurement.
{"formula": "Zr2MnIr", "space_group": "P4/mmm", "property": "Mössbauer parameters", "of": {"nucleus": "193Ir"}, "method": {"name": "r²SCAN", "program": "dft", "known_error": "These runs use the DFT code's usual PAW data, as the ground state did."}, "notes": ["The hyperfine field rests on the calculated magnetic order, leaves out its orbital and dipolar parts, which can be as large, and isn't given as a value. It has hardly been tested at this nucleus, and may be several times off.", "Spin–orbit coupling is left out, which can move the gradients at and beside Ir. In our tests it moved some heavy elements' by next to nothing, and Bi's in Bi₂Se₃ by over half.", "The gradients are those of the magnetic state, whose order, uneven filling of the orbitals or slight distortion can give a site a gradient or an asymmetry that the structure's symmetry forbids.", "The remaining notes are on the crystal's structure and ground state.", "r²SCAN can give a metal moments that are too large, or that the real one lacks, and can choose the wrong order."], "values": {"sites": {"Ir": {"isomer_shift_mm_per_s": 1.83, "quadrupole_splitting_mm_per_s": 1.83, "Vzz_1e21_V_per_m2": 11.9, "asymmetry": 0, "Vzz_axis": "along c", "contact_hyperfine_field_T": null}}}, "structure": {"cell": {"a": 4.706, "c": 3.227}, "sites": [["Zr", "2e", 0, 0.5, 0.5], ["Mn", "1a", 0, 0, 0], ["Ir", "1c", 0.5, 0.5, 0]], "relaxed_in": "r²SCAN", "starting_structure": "a calculated one from the Alexandria database"}, "ground_state": {"method": "r²SCAN", "program": "dft", "energy_above_hull_meV_per_atom": 134, "magnetic_order": "ferromagnetic"}, "notes_on_the_results": {"notes": ["The parameters are for atoms at rest. Velocities are for the γ ray of 73 keV. The splitting has the sign of eQVzz, for the ground level's tabulated quadrupole moment Q of +751 mb (Stone, IAEA, INDC(NDS)-0833, 2021).", "At Ir the calculation gives a contact hyperfine field of +109.1 T, counted as positive along the crystal's net spin moment.", "By Löwdin's projections in the DFT code, Ir's d orbitals hold 7.99 electrons, and dxy + dx²−y² − (dxz + dyz)/2 − dz² is +0.03, with z along the axis of Vzz. These counts move charge from anions to cations, so they compare only between sites with like neighbours, and to about 0.03 electron. A positive imbalance makes Vzz more positive, but uneven p orbitals, which aren't counted, often outweigh it.", "The isomer shift is against Ir metal, from the density at the nucleus by a straight line that is fitted to the measured shifts of 7 sites. So few sites make the known error itself unsure, and five of them are complex ions, which we calculated in salts of our own choice."]}, "run_times": {"this_property": ["r²SCAN single point with electric field gradients (4 atoms, 13,872 k-points, spin-polarised): 46 s on 16 vCPUs (Intel Xeon).", "r²SCAN single point with electric field gradients on a coarser k-mesh as a check (4 atoms, 5,408 k-points, spin-polarised): 96 s on 4 vCPUs (Intel Xeon).", "r²SCAN single point (4 atoms, 2,744 k-points, spin-polarised): 2.4 min on 4 vCPUs (Intel Xeon).", "Together these used 28 vCPU-minutes."]}}